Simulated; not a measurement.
{"formula": "V12Au3Al", "space_group": "Pmmm", "property": "electric field gradients and quadrupole couplings", "method": {"name": "r²SCAN", "program": "dft", "known_error": "These runs use the DFT code's usual PAW data, as the ground state did."}, "notes": ["The gradients are for atoms at rest. Vzz is the tensor's principal value of largest size. A coupling is the size of eQVzz/h, for the isotope's tabulated quadrupole moment Q (Stone, IAEA, INDC(NDS)-0833, 2021). A site's number counts its element's sites in the structure's order.", "Spin–orbit coupling is left out, which can move the gradients at and beside Au. In our tests it moved some heavy elements' by next to nothing, and Bi's in Bi₂Se₃ by over half.", "The remaining notes are on the crystal's structure and ground state.", "r²SCAN can give a metal moments that are too large, or that the real one lacks, and can choose the wrong order."], "caution": "Some of these results are doubtful; see the notes after them.", "structure": {"cell": {"a": 4.868, "b": 4.86, "c": 9.733}, "sites": [["V", "2i", 0.2495, 0, 0], ["V", "2j", 0.2561, 0, 0.5], ["V", "2r", 0, 0.5, 0.1232], ["V", "2r", 0, 0.5, 0.3743], ["V", "4v", 0.5, 0.2503, 0.2543], ["Au", "1f", 0.5, 0.5, 0], ["Au", "2q", 0, 0, 0.2502], ["Al", "1h", 0.5, 0.5, 0.5]], "relaxed_in": "r²SCAN", "starting_structure": "a calculated one from the Alexandria database"}, "values": {"sites": {"V1": {"Vzz_1e21_V_per_m2": -0.28, "asymmetry": 0.3, "isotope": "51V", "quadrupole_coupling_size_MHz": 0.354, "highest_NQR_line_MHz": 0.075}, "V2": {"Vzz_1e21_V_per_m2": -0.73, "asymmetry": 0.14, "isotope": "51V", "quadrupole_coupling_size_MHz": 0.924, "highest_NQR_line_MHz": 0.197}, "V3": {"Vzz_1e21_V_per_m2": 0.68, "asymmetry": 0.58, "isotope": "51V", "quadrupole_coupling_size_MHz": 0.849, "highest_NQR_line_MHz": 0.176}, "V4": {"Vzz_1e21_V_per_m2": -0.75, "asymmetry": 0.4, "isotope": "51V", "quadrupole_coupling_size_MHz": 0.939, "highest_NQR_line_MHz": 0.198}, "V5": {"Vzz_1e21_V_per_m2": 1.25, "asymmetry": 0.24, "isotope": "51V", "quadrupole_coupling_size_MHz": 1.57, "highest_NQR_line_MHz": 0.335}, "Au1": {"Vzz_1e21_V_per_m2": -2.09, "asymmetry": 0.95, "Vzz_axis": "along a", "isotope": "197Au", "quadrupole_coupling_size_MHz": 27.6, "highest_NQR_line_MHz": 15.7}, "Au2": {"Vzz_1e21_V_per_m2": 2.6, "asymmetry": 0.21, "Vzz_axis": "at 40° to its shortest bond (to V)", "isotope": "197Au", "quadrupole_coupling_size_MHz": 34.3, "highest_NQR_line_MHz": 17.3}, "Al": {"Vzz_1e21_V_per_m2": 0.48, "asymmetry": 0.6, "isotope": "27Al", "quadrupole_coupling_size_MHz": 1.69, "highest_NQR_line_MHz": 0.478}}}, "ground_state": {"method": "r²SCAN", "program": "dft", "energy_above_hull_meV_per_atom": 15, "magnetic_order": "antiferromagnetic"}, "notes_on_the_results": {"notes": ["By Löwdin's projections in the DFT code, Au1's d orbitals hold 9.44 electrons, and dxy + dx²−y² − (dxz + dyz)/2 − dz² is +0.01, with z along the axis of Vzz; Au2's d orbitals hold 9.43 electrons, and dxy + dx²−y² − (dxz + dyz)/2 − dz² is 0.00, with z along the axis of Vzz. These counts move charge from anions to cations, so they compare only between sites with like neighbours, and to about 0.03 electron. A positive imbalance makes Vzz more positive, but uneven p orbitals, which aren't counted, often outweigh it.", "The gradient at Au1 and Au2 is less sure than the known error says. Those of linear gold(I) were 11 to 38% too small, and those of square-planar gold(III) up to 1.9 mm/s off, most of all where the measured one is near zero.", "At V1, V2, V3, V4, V5 and Al, a coarser mesh of k-points may change the gradient by up to a quarter, or by 0.04 × 10²¹ V/m² where it is small.", "The gradients are those of the magnetic state, whose order, uneven filling of the orbitals or slight distortion can give a site a gradient or an asymmetry that the structure's symmetry forbids. Where it makes a site's atoms differ, the largest is given. Vzz runs from −0.75 to +1.25 at V5. An NQR line leaves out the hyperfine field of that order, which would split it.", "Where the asymmetry is near 1, Vzz's sign and axis say little.", "The remaining notes are on the crystal's structure and ground state.", "In its magnetic order, a distortion strains the crystal by up to 0.2% and shifts atoms by up to 0.05 Å, which is averaged out in the structure that is given."]}, "run_times": {"this_property": ["r²SCAN single point with electric field gradients (16 atoms, 800 k-points, spin-polarised): 8.8 min on 16 vCPUs (Intel Xeon).", "r²SCAN single point with electric field gradients on a coarser k-mesh as a check (16 atoms, 384 k-points, spin-polarised): 3.6 min on 16 vCPUs (Intel Xeon).", "r²SCAN single point (16 atoms, 384 k-points, spin-polarised): 7.3 min on 16 vCPUs (AMD EPYC).", "Together these used 5.2 vCPU-hours."]}}